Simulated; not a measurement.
{"formula": "Mg4Ag5Sn", "space_group": "P4/mmm", "property": "electric field gradients and quadrupole couplings", "method": {"name": "r²SCAN", "program": "dft", "known_error": "In our tests on 74 crystals, 83 quadrupole couplings of various elements lay typically 10% from the measured ones, and within 25% four times in five, though small ones can be far off."}, "notes": ["The gradients are for atoms at rest. Vzz is the tensor's principal value of largest size. A coupling is the size of eQVzz/h, for the isotope's tabulated quadrupole moment Q (Stone, IAEA, INDC(NDS)-0833, 2021). A site's number counts its element's sites in the structure's order.", "Spin–orbit coupling is left out, which can move the gradients at and beside Sn. In our tests it moved some heavy elements' by next to nothing, and Bi's in Bi₂Se₃ by over half."], "caution": "Some of these results are doubtful; see the notes after them.", "values": {"sites": {"Mg1": {"Vzz_1e21_V_per_m2": -0.22, "asymmetry": 0.0, "Vzz_axis": "along c (towards a neighbouring Mg)", "isotope": "25Mg", "quadrupole_coupling_size_MHz": 1.08, "highest_NQR_line_MHz": 0.323}, "Mg2": {"Vzz_1e21_V_per_m2": 0.63, "asymmetry": 0.0, "Vzz_axis": "along c", "isotope": "25Mg", "quadrupole_coupling_size_MHz": 3.05, "highest_NQR_line_MHz": 0.915}, "Ag1": {"Vzz_1e21_V_per_m2": 0.09, "asymmetry": 0.0}, "Ag2": {"Vzz_1e21_V_per_m2": -1.67, "asymmetry": 0.0}, "Ag3": {"Vzz_1e21_V_per_m2": -2.52, "asymmetry": 0.0}, "Sn": {"Vzz_1e21_V_per_m2": -6.23, "asymmetry": 0.0}}}, "structure": {"cell": {"a": 3.373, "c": 16.438}, "sites": [["Mg", "2g", 0, 0, 0.0971], ["Mg", "2g", 0, 0, 0.2912], ["Ag", "1c", 0.5, 0.5, 0], ["Ag", "2h", 0.5, 0.5, 0.1969], ["Ag", "2h", 0.5, 0.5, 0.386], ["Sn", "1b", 0, 0, 0.5]], "relaxed_in": "r²SCAN", "starting_structure": "a calculated one from the Alexandria database"}, "ground_state": {"method": "r²SCAN", "program": "dft", "energy_above_hull_meV_per_atom": 38, "magnetic_order": "none"}, "notes_on_the_results": {"notes": ["At Mg1, a coarser mesh of k-points changes the gradient by 11%.", "At Ag1, Ag2, Ag3 and Sn, a coarser mesh of k-points may change the gradient by up to a quarter, or by 0.04 × 10²¹ V/m² where it is small."]}, "run_times": {"this_property": ["r²SCAN single point with electric field gradients (10 atoms, 2,166 k-points): 14 s on 16 vCPUs (AMD EPYC).", "r²SCAN single point with electric field gradients (10 atoms, 1,014 k-points): 27 s on 4 vCPUs (AMD EPYC).", "Together these used 5.5 vCPU-minutes."]}}